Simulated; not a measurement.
{"series": "Ions by the loss of Br from GeH₄₋ₙBrₙ, in the gas", "what_changes": "the number of H ligands that Br replaces, n", "about": "These values are gathered from the members' own records, and the series may have further members that aren't given here. A pair of members is compared in the methods that have both. The methods disagree on it if two put it in opposite orders, each by more than any stated margin, and it's otherwise too close to tell if one is within that margin. Signs are counted likewise. A percentage is null where the mean size is within the margin. Agreement between methods doesn't show that they're right.", "quantities": [{"quantity": "the threshold at 0 K of dissociative attachment, with the electron on what is lost, in eV", "methods_and_checks": ["A threshold is the least energy that an electron has to bring for the parts at rest, with no barrier or resonance calculated, and a negative one means that the step gives out energy. Single points in PySCF, in a triple-zeta basis with diffuse functions (quadruple zeta for CCSD(T)), on ωB97X-D3(BJ) structures, with a shared spin–orbit shift and, unless the value is vertical, zero-point energy. A member may never have been made. Each ion has the lowest form that any start reached. Other isomers weren't searched for, and may lie lower. Thresholds of attachment aren't checked against measurements."], "members": [{"member": "e⁻ + GeH3Br → GeH3 + Br⁻", "ωB97M-V": 0.19, "PBE0-D3(BJ)": 0.24, "r²SCAN-D4": 0.15, "B2GP-PLYP-D3(BJ)": 0.27, "CCSD(T)": 0.21}, {"member": "e⁻ + GeH2Br2 → GeH2Br + Br⁻", "ωB97M-V": 0.11, "PBE0-D3(BJ)": 0.16, "r²SCAN-D4": 0.08, "B2GP-PLYP-D3(BJ)": 0.2, "CCSD(T)": 0.16}, {"member": "e⁻ + GeHBr3 → GeHBr2 + Br⁻", "ωB97M-V": -0.04, "PBE0-D3(BJ)": -0.01, "r²SCAN-D4": -0.1, "B2GP-PLYP-D3(BJ)": 0.05, "CCSD(T)": 0.03}, {"member": "e⁻ + GeBr4 → GeBr3 + Br⁻", "ωB97M-V": -0.26, "PBE0-D3(BJ)": -0.24, "r²SCAN-D4": -0.34, "B2GP-PLYP-D3(BJ)": -0.17, "CCSD(T)": -0.17}], "agreement": {"margin": 0.05, "all methods": {"on_each_member's_sign": {"agree": 3, "disagree": 0, "too_close_to_tell": 1}, "on_each_pair's_order": {"agree": 5, "disagree": 0, "too_close_to_tell": 1}}, "PBE0-D3(BJ) against ωB97M-V": {"on_each_member's_sign": {"agree": 3, "disagree": 0, "too_close_to_tell": 1}, "on_each_pair's_order": {"agree": 6, "disagree": 0}, "mean_difference": 0.0375, "mean_absolute_difference_as_percent_of_the_mean_size": 25.0, "mean_absolute_difference_in_changes_between_members_as_percent_of_their_mean_size": 7.3}, "r²SCAN-D4 against ωB97M-V": {"on_each_member's_sign": {"agree": 3, "disagree": 0, "too_close_to_tell": 1}, "on_each_pair's_order": {"agree": 6, "disagree": 0}, "mean_difference": -0.0525, "mean_absolute_difference_as_percent_of_the_mean_size": 35.0, "mean_absolute_difference_in_changes_between_members_as_percent_of_their_mean_size": 11.3}, "B2GP-PLYP-D3(BJ) against ωB97M-V": {"on_each_member's_sign": {"agree": 3, "disagree": 0, "too_close_to_tell": 1}, "on_each_pair's_order": {"agree": 6, "disagree": 0}, "mean_difference": 0.0875, "mean_absolute_difference_as_percent_of_the_mean_size": 58.3, "mean_absolute_difference_in_changes_between_members_as_percent_of_their_mean_size": 2.0}, "CCSD(T) against ωB97M-V": {"on_each_member's_sign": {"agree": 3, "disagree": 0, "too_close_to_tell": 1}, "on_each_pair's_order": {"agree": 5, "disagree": 0, "too_close_to_tell": 1}, "mean_difference": 0.0575, "mean_absolute_difference_as_percent_of_the_mean_size": 38.3, "mean_absolute_difference_in_changes_between_members_as_percent_of_their_mean_size": 15.3}}}, {"quantity": "the threshold at 0 K of dissociative ionisation, in eV", "methods_and_checks": ["A threshold is the least energy that an electron has to bring for the parts at rest, with no barrier or resonance calculated, and a negative one means that the step gives out energy. Single points in PySCF, in a triple-zeta basis with diffuse functions (quadruple zeta for CCSD(T)), on ωB97X-D3(BJ) structures, with a shared spin–orbit shift and, unless the value is vertical, zero-point energy. A member may never have been made. Each ion has the lowest form that any start reached. Other isomers weren't searched for, and may lie lower. The check that follows covers only the members that are marked as within it. On 16 measured thresholds of dissociative ionisation (of halomethanes, three hydrides and three carbonyls), ωB97M-V is off by a mean of 0.25 eV (2.1%), which passes the limit of 3% that was set beforehand, as do its trends."], "members": [{"member": "e⁻ + GeH3Br → GeH3⁺ + Br + 2 e⁻", "ωB97M-V": 11.32, "PBE0-D3(BJ)": 11.51, "r²SCAN-D4": 11.63, "B2GP-PLYP-D3(BJ)": 11.4, "CCSD(T)": 11.44}, {"member": "e⁻ + GeH2Br2 → GeH2Br⁺ + Br + 2 e⁻", "ωB97M-V": 11.18, "PBE0-D3(BJ)": 11.31, "r²SCAN-D4": 11.39, "B2GP-PLYP-D3(BJ)": 11.25, "CCSD(T)": 11.28}, {"member": "e⁻ + GeHBr3 → GeHBr2⁺ + Br + 2 e⁻", "ωB97M-V": 11.13, "PBE0-D3(BJ)": 11.22, "r²SCAN-D4": 11.26, "B2GP-PLYP-D3(BJ)": 11.17, "CCSD(T)": 11.19}, {"member": "e⁻ + GeBr4 → GeBr3⁺ + Br + 2 e⁻", "ωB97M-V": 11.1, "PBE0-D3(BJ)": 11.16, "r²SCAN-D4": 11.19, "B2GP-PLYP-D3(BJ)": 11.13, "CCSD(T)": 11.15}], "agreement": {"margin": 0.05, "all methods": {"on_each_member's_sign": {"agree": 4, "disagree": 0}, "on_each_pair's_order": {"agree": 4, "disagree": 0, "too_close_to_tell": 2}}, "PBE0-D3(BJ) against ωB97M-V": {"on_each_member's_sign": {"agree": 4, "disagree": 0}, "on_each_pair's_order": {"agree": 4, "disagree": 0, "too_close_to_tell": 2}, "mean_difference": 0.118, "mean_absolute_difference_as_percent_of_the_mean_size": 1.1, "mean_absolute_difference_in_changes_between_members_as_percent_of_their_mean_size": 60.6}, "r²SCAN-D4 against ωB97M-V": {"on_each_member's_sign": {"agree": 4, "disagree": 0}, "on_each_pair's_order": {"agree": 4, "disagree": 0, "too_close_to_tell": 2}, "mean_difference": 0.185, "mean_absolute_difference_as_percent_of_the_mean_size": 1.7, "mean_absolute_difference_in_changes_between_members_as_percent_of_their_mean_size": 104.2}, "B2GP-PLYP-D3(BJ) against ωB97M-V": {"on_each_member's_sign": {"agree": 4, "disagree": 0}, "on_each_pair's_order": {"agree": 4, "disagree": 0, "too_close_to_tell": 2}, "mean_difference": 0.055, "mean_absolute_difference_as_percent_of_the_mean_size": 0.5, "mean_absolute_difference_in_changes_between_members_as_percent_of_their_mean_size": 25.4}, "CCSD(T) against ωB97M-V": {"on_each_member's_sign": {"agree": 4, "disagree": 0}, "on_each_pair's_order": {"agree": 4, "disagree": 0, "too_close_to_tell": 2}, "mean_difference": 0.0825, "mean_absolute_difference_as_percent_of_the_mean_size": 0.7, "mean_absolute_difference_in_changes_between_members_as_percent_of_their_mean_size": 35.2}}}, {"quantity": "the threshold at 0 K of dissociative attachment, with the electron on what remains, in eV", "methods_and_checks": ["A threshold is the least energy that an electron has to bring for the parts at rest, with no barrier or resonance calculated, and a negative one means that the step gives out energy. Single points in PySCF, in a triple-zeta basis with diffuse functions (quadruple zeta for CCSD(T)), on ωB97X-D3(BJ) structures, with a shared spin–orbit shift and, unless the value is vertical, zero-point energy. A member may never have been made. Each ion has the lowest form that any start reached. Other isomers weren't searched for, and may lie lower. Thresholds of attachment aren't checked against measurements."], "members": [{"member": "e⁻ + GeH3Br → GeH3⁻ + Br", "ωB97M-V": 1.79, "PBE0-D3(BJ)": 1.92, "r²SCAN-D4": 1.9, "B2GP-PLYP-D3(BJ)": 1.97, "CCSD(T)": 1.86}, {"member": "e⁻ + GeH2Br2 → GeH2Br⁻ + Br", "ωB97M-V": 0.91, "PBE0-D3(BJ)": 1.09, "r²SCAN-D4": 1.08, "B2GP-PLYP-D3(BJ)": 1.1, "CCSD(T)": 1.0}, {"member": "e⁻ + GeHBr3 → GeHBr2⁻ + Br", "ωB97M-V": 0.04, "PBE0-D3(BJ)": 0.22, "r²SCAN-D4": 0.23, "B2GP-PLYP-D3(BJ)": 0.21, "CCSD(T)": 0.14}, {"member": "e⁻ + GeBr4 → GeBr3⁻ + Br", "ωB97M-V": -0.89, "PBE0-D3(BJ)": -0.71, "r²SCAN-D4": -0.72, "B2GP-PLYP-D3(BJ)": -0.73, "CCSD(T)": -0.78}], "agreement": {"margin": 0.05, "all methods": {"on_each_member's_sign": {"agree": 3, "disagree": 0, "too_close_to_tell": 1}, "on_each_pair's_order": {"agree": 6, "disagree": 0}}, "PBE0-D3(BJ) against ωB97M-V": {"on_each_member's_sign": {"agree": 3, "disagree": 0, "too_close_to_tell": 1}, "on_each_pair's_order": {"agree": 6, "disagree": 0}, "mean_difference": 0.167, "mean_absolute_difference_as_percent_of_the_mean_size": 18.5, "mean_absolute_difference_in_changes_between_members_as_percent_of_their_mean_size": 1.7}, "r²SCAN-D4 against ωB97M-V": {"on_each_member's_sign": {"agree": 3, "disagree": 0, "too_close_to_tell": 1}, "on_each_pair's_order": {"agree": 6, "disagree": 0}, "mean_difference": 0.16, "mean_absolute_difference_as_percent_of_the_mean_size": 17.6, "mean_absolute_difference_in_changes_between_members_as_percent_of_their_mean_size": 2.7}, "B2GP-PLYP-D3(BJ) against ωB97M-V": {"on_each_member's_sign": {"agree": 3, "disagree": 0, "too_close_to_tell": 1}, "on_each_pair's_order": {"agree": 6, "disagree": 0}, "mean_difference": 0.175, "mean_absolute_difference_as_percent_of_the_mean_size": 19.3, "mean_absolute_difference_in_changes_between_members_as_percent_of_their_mean_size": 1.1}, "CCSD(T) against ωB97M-V": {"on_each_member's_sign": {"agree": 3, "disagree": 0, "too_close_to_tell": 1}, "on_each_pair's_order": {"agree": 6, "disagree": 0}, "mean_difference": 0.0925, "mean_absolute_difference_as_percent_of_the_mean_size": 10.2, "mean_absolute_difference_in_changes_between_members_as_percent_of_their_mean_size": 1.5}}}]}